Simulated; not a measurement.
{"material": "amorphous Si₇₁B₂₄P₅ oxide", "nominal_atomic_percent": {"B": 8.26, "O": 65.58, "P": 1.72, "Si": 24.44}, "how_its_cells_were_made": "The learned potential PET-MAD-S 1.6 cooled 6 melts of about 100 atoms (starting temperature 4300 to 4500 K) at 120 K/ps, with its pressure corrected to DFT's, to 45% of their starting temperature, and then to 300 K in a few ps. VASP, in r²SCAN+rVV10 without spin, then relaxed each glass's atoms and volume at 0 K. Springs kept the hot anions from pairing. So fast a quench leaves more disorder than a real glass has, and the composition may really crystallise or unmix.", "cells": 6, "density": {"method": "The volume that VASP's r²SCAN+rVV10 gave after the learned potential's quench.", "known_error": "It was 4% from the measured density (root mean square) in 45 oxide glasses and dense films.", "caution": "Some of these results are doubtful; see the notes after them.", "g_per_cm3": 2.12, "notes_on_the_results": {"caution": ["In cell 5, 11% of the volume lies over 2.2 Å from any atom, where another cell of this glass has 5%. Such holes can put the density, the conductivity and the dielectric constants far under a dense film's."]}}, "thermal_conductivity": {"method": "Calculated by the harmonic theory of Allen and Feldman, in r²SCAN+rVV10 without spin, by our plane-wave PAW DFT code. That relaxed each cell's atoms again at its volume, to 0.003 eV/Å, and found its force constants by perturbation theory, at 500 eV and Γ. They were interpolated to 4×4×4 wavevectors, with the long-ranged forces of the Born charges. A mode's diffusivity sums its couplings to the others by the heat flux, and we gave that sum's delta function a Gaussian's standard deviation of 1.6 to 1.7 meV, which is four spacings of the lower half of the modes. The modes have Bose–Einstein statistics, and the structure is frozen at every temperature. Anharmonicity, the long free paths of sound waves, any electrons' heat and a film's interfaces are left out.", "known_error": "It usually reads low, and it failed its check on films. For about 55 bulk oxide glasses at room temperature, it gave a median 0.8 of the measured value, and 0.65 to 1.1 for eight in ten. About a quarter of those were measured as diffusivities, which we multiplied by our own heat capacities. For 19 oxide and nitride films the median was 0.8 too, but that range was 0.5 to 1.6, and it predicted the changes between one laboratory's films no better than assuming none. In–Zn and In–Ga–Zn oxides read 0.45 to 0.75, and no oxide of Hf or Zr could be checked. Other temperatures are nearly unchecked, and the cold values can be much lower still, as Si₃N₄'s was at 100 K.", "numerical_tests": "In tests on three to fourteen oxide cells each, other k-points, a higher cutoff or HSE06 moved the value at 300 K by under 2%. Twice the atoms moved Al₂O₃'s by 2%, and SiO₂'s by −1 ± 8%. VASP's force constants, with our own sum, agreed within 3% in two cells.", "cautions": ["Some of these results are doubtful; see the notes after them."], "at_300_k_w_per_m_k": 0.798, "its_standard_error_over_the_cells": 0.02, "by_cell_at_300_k_w_per_m_k": {"1": 0.797, "2": 0.861, "3": 0.766, "4": 0.778, "5": 0.738, "6": 0.852}, "thermal_diffusivity_at_300_k_mm2_per_s": 0.499, "by_temperature_w_per_m_k": {"100 K": 0.407, "150 K": 0.555, "200 K": 0.66, "250 K": 0.738, "300 K": 0.798, "400 K": 0.883, "500 K": 0.938, "600 K": 0.975}, "notes_on_the_results": {"cautions": ["In cell 6, some interpolated modes away from Γ are imaginary, and are left out."]}}, "minimum_thermal_conductivity": {"method": "Cahill and Pohl's formula, for comparison, with the speeds of sound from Voigt's averages of VASP's r²SCAN+rVV10 elastic constants. For those a learned potential proposed how the ions follow a strain.", "known_error": "For about 75 oxides and nitrides, the value at 300 K was a median 1.0 times the measured one, and 0.7 to 1.6 for eight in ten. Such cells' Young's moduli average about a fifth under the measured ones, so the speeds are probably a tenth low.", "longitudinal_and_transverse_speeds_km_per_s": [5.17, 3.1], "at_300_k_w_per_m_k": 0.94, "at_high_temperature_w_per_m_k": 1.1}, "thermodynamics": {"method": "Our harmonic sums over the same r²SCAN+rVV10 modes of our DFT code, at constant volume.", "known_error": "They weren't checked against measurements. They leave out anharmonicity, expansion, the glass transition and the configurational entropy.", "heat_capacity_j_per_g_k": {"100 K": 0.276, "150 K": 0.424, "200 K": 0.551, "250 K": 0.661, "300 K": 0.756, "400 K": 0.905, "500 K": 1.01, "600 K": 1.08}, "vibrational_entropy_at_300_k_j_per_k_and_mole_of_atoms": 13.9, "zero_point_energy_mev_per_atom": 111.0}, "vibrations": {"method": "Our sums over the same harmonic r²SCAN+rVV10 modes and Allen–Feldman diffusivities of our DFT code, with the cells pooled. A participation ratio is 1 where all atoms share a mode's energy equally.", "known_error": "They weren't checked against measurements. In four cells of various glasses, VASP's wavenumbers agreed within about 5 cm⁻¹ (root mean square). So small a cell describes the lowest band poorly, and overstates a localised mode's participation ratio.", "columns": ["per cent of the modes", "their mean diffusivity in mm²/s", "per cent of the conductivity at 300 K", "their mean participation ratio at Γ", "per cent of the infrared intensity at Γ, by the Born charges of every cell"], "by_wavenumber_per_cm": {"0 to 100": [7.1, 0.878, 21.6, 0.47, 0.0], "100 to 200": [10.7, 0.72, 25.9, 0.46, 0.1], "200 to 300": [10.4, 0.55, 17.8, 0.46, 0.4], "300 to 400": [11.8, 0.447, 14.7, 0.46, 2.7], "400 to 500": [10.6, 0.327, 8.5, 0.43, 7.7], "500 to 600": [5.6, 0.247, 2.8, 0.36, 2.5], "600 to 700": [6.5, 0.3, 3.2, 0.27, 3.3], "700 to 800": [5.7, 0.324, 2.5, 0.32, 2.7], "800 to 900": [6.3, 0.153, 1.0, 0.21, 5.9], "900 to 1000": [4.9, 0.089, 0.3, 0.13, 9.3], "1000 to 1100": [6.4, 0.154, 0.6, 0.16, 27.8], "1100 to 1200": [6.4, 0.249, 0.7, 0.2, 16.3], "1200 to 1300": [2.6, 0.138, 0.1, 0.1, 4.3], "1300 to 1400": [3.2, 0.187, 0.1, 0.08, 11.5], "1400 to 1500": [1.9, 0.187, 0.1, 0.06, 5.4]}}, "dielectric_response": {"method": "Perturbation theory in r²SCAN+rVV10 by our DFT code, on a shifted 2×2×2 mesh, with the ions' part from the harmonic modes at Γ. One soft mode can dominate that part in a cell, so these are medians over every cell.", "known_error": "These weren't themselves checked against measurements. In 356 oxide cells both constants were a median 2% above those of a method in VASP, whose static constant erred by about 25% against measured oxides. That one was 1.6 to 1.8 times too high for five of nine films with much La or Zr, and only 0.4 to 0.6 of the four highest measured constants, those of Nb₂O₅, SrTa₂O₆, LaLuO₃ and a bismuth borate.", "electronic_dielectric_constant": 2.12, "static_dielectric_constant": 3.7, "mean_born_charges_e": {"B": 2.26, "O": -1.56, "P": 3.33, "Si": 3.19}}, "run_times": ["r²SCAN+rVV10 relaxation, perturbation theory with a field and Allen–Feldman sums in our DFT code, 6 runs (99 to 101 atoms): 403 to 497 s each on 16 vCPUs (AMD EPYC)."]}